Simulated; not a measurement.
{"formula": "Mg3Ni3PtO8", "space_group": "R-3m", "property": "Bader charges", "method": {"name": "r²SCAN+U (U = 2.4 eV on Ni), with Bader's analysis of the density", "program": "our DFT code", "known_error": "In our tests on over 100 crystals, our DFT code's and VASP's mean charges of an element differed by 0.01 e in the median, and by about 0.3 e at most, in perchlorates, where our DFT code's match a calculation with all the electrons."}, "notes": ["Sites are numbered by element in the order of the structure's list, and are given only where an element's atoms differ by 0.05 e or more.", "A Bader charge is not an oxidation state: in a salt it's usually smaller, and in an alloy it also counts how the atoms share the space.", "Our own script averages the atoms' charges, and gives any maximum of the density on a bond between two like atoms of a non-metal or metalloid to those atoms.", "The values leave out spin–orbit coupling.", "The remaining notes are on the crystal's structure and ground state.", "In our tests on oxides of divalent Mn or Ni, the gap in r²SCAN with a U was mostly too narrow, by up to 1.8 eV.", "r²SCAN+U can choose the wrong magnetic order, or give one to a crystal that really has none."], "structure": {"cell": {"a": 5.987, "c": 14.531}, "sites": [["Mg", "9d", 0.5, 0, 0.5], ["Ni", "9e", 0.5, 0, 0], ["Pt", "3a", 0, 0, 0], ["O", "6c", 0, 0, 0.2484], ["O", "18h", 0.1593, 0.8407, 0.0795]], "relaxed_in": "r²SCAN+U (U = 2.4 eV on Ni)", "starting_structure": "a calculated one from the Alexandria database"}, "values": {"mean_charges_e": {"Mg": 1.75, "Ni": 1.3, "Pt": 1.44, "O": -1.33}, "charges_of_unlike_sites_e": {"O1": -1.52, "O2": -1.26}, "mean_basin_volumes_Å3": {"Mg": 4.5, "Ni": 8.8, "Pt": 11.7, "O": 12.3}}, "ground_state": {"method": "r²SCAN+U", "program": "our DFT code", "energy_above_hull_meV_per_atom": 24, "magnetic_order": "antiferromagnetic"}, "run_times": {"this_property": ["Our DFT code, r²SCAN+U single point with Bader charges (30 atoms, 200 k-points, spin-polarised): 50 s on 16 vCPUs (AMD EPYC)."]}}